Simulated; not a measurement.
{"material": "amorphous Zr₅₁La₂₀Ta₁₉Cu₁₀", "nominal_atomic_percent": {"Cu": 10.0, "La": 20.0, "Ta": 19.0, "Zr": 51.0}, "how_its_cells_were_made": "The learned potential PET-MAD-S 1.6 cooled 6 melts of about 100 atoms (starting temperature 1900 to 2400 K) at 15 to 19 K/ps, with its pressure corrected to DFT's, to 45% of their starting temperature, and then to 300 K in a few ps. VASP, in r²SCAN at one k-point, without spin, then relaxed each glass's atoms and volume at 0 K. So fast a quench leaves more disorder than a real glass has, and the composition may really crystallise or unmix.", "caution": "Some of these results are doubtful; see the notes after them.", "cell": "Number 6 of 6. One cell's values scatter about the glass's.", "atoms_in_the_cell": {"Cu": 10, "La": 21, "Ta": 19, "Zr": 52}, "structure": {"method": "A learned potential's quench, relaxed in r²SCAN by VASP.", "cubic_cell_side_angstrom": 13.494, "positions_angstrom": {"Cu": [[7.62, 2.32, 1.26], [10.43, 8.65, 9.91], [3.63, 6.0, 6.69], [12.05, 3.3, 0.98], [9.59, 10.88, 10.24], [9.21, 9.56, 8.02], [3.14, 5.32, 8.88], [6.68, 10.3, 4.39], [8.7, 0.05, 2.02], [7.29, 0.19, 0.04]], "La": [[0.3, 4.98, 7.45], [2.22, 6.14, 0.88], [8.29, 12.65, 4.87], [12.47, 7.92, 6.5], [5.19, 0.49, 6.32], [13.3, 1.58, 8.43], [10.38, 1.61, 5.84], [12.66, 8.75, 3.25], [9.0, 12.79, 8.12], [11.14, 12.28, 2.9], [7.01, 3.0, 4.82], [5.9, 13.33, 2.49], [12.17, 12.28, 6.45], [12.69, 5.65, 2.46], [9.88, 2.8, 2.91], [1.85, 7.03, 4.84], [9.83, 5.67, 4.95], [3.26, 3.46, 4.99], [9.87, 9.55, 5.11], [4.63, 3.19, 1.72], [13.45, 2.43, 4.49]], "Ta": [[3.86, 9.66, 9.92], [12.86, 5.16, 12.76], [7.69, 7.75, 6.53], [12.18, 12.66, 13.25], [3.49, 11.6, 1.17], [1.34, 11.15, 8.47], [11.62, 4.54, 10.43], [7.79, 5.96, 12.46], [0.32, 12.24, 10.98], [5.1, 3.84, 7.41], [1.24, 9.56, 10.87], [9.75, 2.1, 10.62], [5.91, 5.94, 5.32], [3.63, 10.65, 7.2], [5.77, 7.83, 11.3], [5.29, 9.81, 2.16], [4.98, 1.76, 9.84], [2.87, 2.78, 8.45], [8.86, 4.61, 10.28]], "Zr": [[9.33, 11.85, 12.99], [1.43, 3.2, 0.45], [10.43, 6.52, 8.36], [7.72, 13.4, 10.96], [10.05, 1.19, 13.36], [1.94, 1.25, 10.79], [1.87, 13.21, 5.77], [7.48, 7.78, 3.58], [2.91, 6.97, 10.9], [4.68, 8.52, 5.33], [5.1, 5.52, 13.11], [3.28, 11.9, 11.51], [1.76, 0.2, 0.02], [5.18, 7.54, 8.27], [11.18, 13.1, 10.5], [9.87, 4.11, 13.11], [2.38, 9.21, 2.48], [6.87, 10.22, 10.06], [7.97, 7.45, 9.59], [2.0, 8.16, 8.14], [4.68, 6.77, 2.7], [13.07, 7.22, 10.18], [6.8, 8.02, 0.7], [5.68, 12.49, 9.22], [3.93, 11.4, 4.3], [1.05, 12.03, 2.98], [8.14, 10.59, 1.91], [0.73, 10.7, 0.26], [7.49, 2.22, 8.66], [9.67, 6.82, 1.28], [8.67, 9.12, 12.26], [7.31, 5.1, 1.9], [10.96, 9.65, 0.89], [5.81, 4.95, 10.1], [4.7, 0.71, 12.7], [2.78, 0.76, 2.91], [6.51, 10.28, 7.06], [1.15, 10.23, 5.59], [1.02, 4.32, 10.52], [12.64, 2.04, 11.98], [3.66, 3.45, 11.64], [3.04, 13.3, 8.57], [11.9, 10.06, 11.76], [7.62, 5.14, 7.55], [3.61, 8.96, 13.13], [13.1, 1.09, 1.66], [10.4, 3.53, 8.01], [10.6, 6.87, 11.9], [7.03, 2.85, 12.11], [6.04, 11.07, 12.94], [0.26, 7.92, 13.15], [12.3, 10.16, 8.86]]}}, "density": {"method": "The volume that VASP's r²SCAN gave after the learned potential's quench.", "known_error": "Against 31 measured amorphous metals it was 3% high on average, and its root-mean-square error in a change was 9%.", "g_per_cm3": 7.93}, "resistivity": {"method": "Calculated by the Kubo–Greenwood formula, in r²SCAN without spin, by our plane-wave PAW DFT code, at 500 eV on a shifted 3×3×3 mesh. The formula's delta function is broadened to a half-width of 0.1 eV at 1/e of its height. The conductivity is averaged over the axes. The structure is VASP's relaxed one, with no thermal motion, so the temperature enters only by the Fermi function. Spin–orbit coupling, localisation beyond the cell, and a real sample's impurities, voids and surfaces are left out.", "known_error": "It narrowly missed our bar on 93 measured amorphous metals with under 40% of Mn, Fe and Co. It was about 10% low on average, and the root-mean-square error of the logarithm was 26% (32% among films), against 53% for one constant. By a split made afterwards, the 71 that are based on transition metals give 21% against 28%, with 83% of clearly different pairs in the right order, where our bar is 85%. All ten that measure over 300 µΩ cm came out at 0.4 to 0.7 of that. Only one of the 93 held nitrogen, and none was a boride or phosphide of an early transition metal.", "at_300_k_microohm_cm": 149.0, "at_other_broadenings_microohm_cm": {"0.05 eV": 157.0, "0.2 eV": 140.0, "0.4 eV": 133.0}, "notes_on_the_results": {"cautions": ["Among the checked alloys that were calculated at 100 to 200 µΩ cm, one constant did as well as this method (22%), so a small difference from another such alloy may not be real."]}}, "density_of_states": {"method": "Our sums over the same levels, in r²SCAN without spin, by our plane-wave PAW DFT code, each broadened by exp(−x²/s²) with s = 0.15 eV, and counting both spins.", "known_error": "It wasn't checked against measurements. A measured Sommerfeld coefficient is larger than the bare one, by the electrons' coupling to vibrations and spins.", "at_the_fermi_level_per_ev_and_atom": 1.1}, "notes_on_the_results": {"caution": ["Some or all of this alloy's cells have partly unmixed, into domains about as wide as a cell. So the values can depend on the cell's size, and needn't be a uniform glass's."]}, "run_times": ["r²SCAN ground state and Kubo–Greenwood sums in our DFT code (102 atoms): 947 s on 16 vCPUs (AMD EPYC)."]}